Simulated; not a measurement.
{"formula": "Sr5Mn5O13", "space_group": "P4/m", "property": "magnetic ordering temperature, exchange couplings and magnons", "method": {"name": "r²SCAN+U (U = 1.7 eV on Mn) fit to collinear orders' energies, with a classical Monte Carlo", "program": "The DFT code and UppASD 6.0.2", "known_error": "On oxides and fluorides with a U it was mostly too low, and came within a quarter of the measured ordering temperature for 7 of 9 in our first test but only 1 of 11 in a second, where it gave 0.1 to 2 times the measured one, and it was far too high for a ferromagnetic iodide."}, "notes": ["These values belong to the calculated collinear order, which may well not be the real one, and another order would have others.", "The couplings are from the energies of collinear orders, with the relaxed crystal held. 21 runs were made, in cells of up to 46 atoms. The k-meshes have 16 to 32 points.", "The Curie–Weiss temperature is much rougher than an ordering temperature, and can have the wrong sign where couplings compete.", "A coupling's neighbours are the number of such pairs that an atom of its first site has, on average.", "With a U the couplings and magnons may still be too strong. Classical spins order too low, which can hide that in the temperature.", "An element's sites are numbered as they come in the structure.", "The remaining notes are on the crystal's structure and ground state.", "In our tests on oxides, the gap in r²SCAN with a U missed measured ones by 0.5 eV on average, and was about as often too wide as too narrow.", "r²SCAN+U can choose the wrong magnetic order, or give one to a crystal that really has none."], "structure": {"cell": {"a": 8.622, "c": 3.812}, "sites": [["Sr", "1a", 0, 0, 0], ["Sr", "4j", 0.2177, 0.3846, 0], ["Mn", "1d", 0.5, 0.5, 0.5], ["Mn", "4k", 0.0985, 0.6942, 0.5], ["O", "1c", 0.5, 0.5, 0], ["O", "4j", 0.0877, 0.6677, 0], ["O", "4k", 0.0981, 0.2136, 0.5], ["O", "4k", 0.2901, 0.5728, 0.5]], "relaxed_in": "r²SCAN+U (U = 1.7 eV on Mn)", "starting_structure": "a measured one from the Crystallography Open Database"}, "values": {"neel_temperature_K": 230, "mean_field_temperature_K": 479, "curie_weiss_temperature_K": 170, "model_keeps_the_order": null, "magnon_bandwidth_meV": null, "mean_spins_with_what_they_induce_μB": {"Mn1": 3.0, "Mn2": 4.0}, "chief_couplings": [{"pair": "Mn2–Mn2", "distance_Å": 3.76, "neighbours": 1, "spins": "opposed", "J_meV": -15.2}, {"pair": "Mn2–Mn2", "distance_Å": 3.81, "neighbours": 2, "spins": "opposed", "J_meV": -10.4}, {"pair": "Mn2–Mn2", "distance_Å": 3.92, "neighbours": 2, "spins": "parallel", "J_meV": 44.0}, {"pair": "Mn2–Mn2", "distance_Å": 5.35, "neighbours": 2, "spins": "parallel", "J_meV": -0.9}, {"pair": "Mn2–Mn2", "distance_Å": 5.44, "neighbours": 2, "spins": "opposed", "J_meV": 0.6}, {"pair": "Mn2–Mn2", "distance_Å": 5.47, "neighbours": 4, "spins": "opposed", "J_meV": -0.23}, {"pair": "Mn2–Mn2", "distance_Å": 5.54, "neighbours": 1, "spins": "parallel", "J_meV": 2.4}, {"pair": "Mn2–Mn2", "distance_Å": 6.72, "neighbours": 2, "spins": "opposed", "J_meV": 0.15}, {"pair": "Mn1–Mn1", "distance_Å": 3.81, "neighbours": 2, "spins": "opposed", "J_meV": -12.7}, {"pair": "Mn1–Mn2", "distance_Å": 3.85, "neighbours": 4, "spins": "half opposed", "J_meV": -5.0}, {"pair": "Mn1–Mn2", "distance_Å": 5.42, "neighbours": 4, "spins": "half opposed", "J_meV": 6.4}, {"pair": "Mn1–Mn2", "distance_Å": 5.42, "neighbours": 8, "spins": "half opposed", "J_meV": -0.7}, {"pair": "Mn1–Mn2", "distance_Å": 6.63, "neighbours": 8, "spins": "half opposed", "J_meV": 0.15}]}, "ground_state": {"method": "r²SCAN+U", "program": "dft", "energy_above_hull_meV_per_atom": 4, "magnetic_order": "antiferromagnetic"}, "notes_on_the_results": {"notes": ["They are fitted to E = −Σ J e·e over pairs of unit vectors, so a positive J favours parallel spins. There are 14 couplings, out to 6.7 Å, which take in those of longer bonds. Of the couplings, 1 is too small to tell from none, and taken as none. The fit misses the energies by 0.14 meV per spin, where those energies span 100 meV per spin.", "All of one atom's couplings add up to: Mn1 +25.5, Mn2 +124 meV. In such a sum each counts as positive where it favours this order. In the model, parallel spins lie 33 meV per spin above this order, with the structure held.", "Cooled in UppASD, the model ends in a spiral or canted state, 0.21 meV per spin below this order. That gain is 0.4% of the cooled state's energy. In that state the Mn1–Mn2 pairs at 5.42 Å that are opposed in this order have a mean cosine of +0.05, and the Mn1–Mn2 pairs at 5.42 Å that are parallel in this order have a mean cosine of +0.06. The gain is under twice what the fit misses its own energies by, so it doesn't show which state is really lower.", "In a classical Monte Carlo (UppASD) the cooled state orders at 230 K, against 479 K in mean field. That state isn't the collinear order that was calculated, but is nearly level with it and has no net moment either, so its temperatures are taken for the crystal's.", "With the same couplings, quantum spins that all had one S would have mean-field and Curie–Weiss temperatures (S + 1)/S times as large as these classical ones. But the model's moments differ in size, and if the real spins do too, no such factor holds."]}, "run_times": {"this_property": ["r²SCAN+U single point, 17 runs (46 atoms, spin-polarised): from 16 s (16 k-points) to 36 s (3×3×3 k-mesh) on 16 vCPUs (AMD EPYC), summing to 6.3 min.", "r²SCAN+U single point, 4 runs (23 atoms, 32 k-points, spin-polarised): 28 to 46 s each on 4 vCPUs (AMD EPYC), summing to 2.2 min.", "UppASD, classical Heisenberg Monte Carlo temperature scan with the model's ground state (10 spins and 114 couplings per cell, supercells of some thousands of spins): 29 s on 16 vCPUs (AMD EPYC).", "Together these used 2.0 vCPU-hours."]}}